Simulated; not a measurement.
{"formula": "Ti3Sn2V(PO4)6", "space_group": "R3", "property": "orbital make-up of the electronic states", "method": {"name": "r²SCAN+U (U = 1.4 eV on Ti and 1 eV on V), with Löwdin's projections of the states", "program": "our DFT code", "known_error": "In our tests on eleven compounds of Cr to Ni, VASP's U, which acts on other orbitals than our DFT code's, gave the d states 1 to 9 points more of the valence edge, in one made the lowest empty state another band's, and moved the d states' centre up by up to 0.4 eV and the anion's p down by up to 0.6 in the five where those were compared, while another choice of orbitals often changes a share by 10 to 60% of itself."}, "notes": ["Our DFT code projects the states on free atoms' orbitals, made orthogonal by Löwdin's method, and our own script averages over energy, so counts and shares are approximate.", "A shell's centre is the mean energy of the middle 80% of its filled states, over all its element's atoms, and its marks are the means around their 10% and 90% points. Its count includes its share of the bonds, so a formally empty shell has one too.", "What a shell has below the lowest energy that is counted, as in the 2s bands of N, O and F, is left out, so its count can be short.", "Energies are from the valence-band top, and states are counted down to −12 eV, or −17 for Sn 5s. A shell may have gaps between its marks, so its centre is a mean and needn't be a level. Weight in a distant band can pull a mark far out, and the centre too.", "The U lowers the filled states of the shell that it acts on and raises the empty ones, so these figures depend on its size.", "The shares of the highest filled and the lowest empty state are means over any states that are degenerate with them. Those within 0.3 eV can differ, since a flatter band nearby can outweigh that state.", "The rest of the states lies in shells that aren't named, such as most elements' outer s, or in no orbital, as between the atoms. Most metals' empty p shells aren't projected on, so their neighbours' counts and shares take in part of that weight.", "These states are calculated without spin–orbit coupling, which would split Sn 5p.", "The remaining notes are on the crystal's structure and ground state.", "In our tests on oxides, the gap in r²SCAN with a U missed measured ones by 0.5 eV on average, and was about as often too wide as too narrow.", "r²SCAN+U can choose the wrong magnetic order, or give one to a crystal that really has none."], "caution": "The crystal's structure or ground state is in some doubt; see the notes after the results.", "values": {"filled_shells": {"Ti 3d": {"electrons_per_atom": 1.9, "centre_eV": -5.63, "lower_mark_eV": -9.4, "upper_mark_eV": -0.8}, "Sn 5s": {"electrons_per_atom": 1.8, "centre_eV": -5.27, "lower_mark_eV": -10.1, "upper_mark_eV": -2.5}, "Sn 5p": {"electrons_per_atom": 0.9, "centre_eV": -5.27, "lower_mark_eV": -9.3, "upper_mark_eV": -2.5}, "V 3d": {"electrons_per_atom": 3.1, "centre_eV": -3.04, "lower_mark_eV": -7.7, "upper_mark_eV": -1.1}, "P 3p": {"electrons_per_atom": 1.0, "centre_eV": -7.65, "lower_mark_eV": -8.8, "upper_mark_eV": -4.9}, "O 2p": {"electrons_per_atom": 5.0, "centre_eV": -5.41, "lower_mark_eV": -8.9, "upper_mark_eV": -3.0}}, "shares_within_0.3_eV_of_the_valence_band_top_percent": {"Ti 3d": 77, "O 2p": 11, "V 3d": 7, "P 3p": 1, "Sn 5p": 1, "the rest": 3}, "shares_within_0.3_eV_of_the_conduction_band_bottom_percent": {"V 3d": 79, "O 2p": 11, "Ti 3d": 7, "P 3p": 1, "Sn 5p": 1, "the rest": 2}, "shares_of_the_highest_filled_state_percent": {"Ti 3d": 79, "O 2p": 11, "V 3d": 4, "P 3p": 1, "Sn 5p": 1, "the rest": 3}, "shares_of_the_lowest_empty_state_percent": {"V 3d": 79, "O 2p": 11, "Ti 3d": 6, "Sn 5p": 1, "P 3p": 1, "the rest": 2}, "other_spins_edge_below_the_valence_band_top_eV": 2.39, "other_spins_edge_above_the_conduction_band_bottom_eV": 0.52, "top_and_bottom_have_opposite_spins": false}, "structure": {"cell": {"a": 8.417, "c": 23.349}, "sites": [["Ti", "3a", 0, 0, 0], ["Ti", "3a", 0, 0, 0.2072], ["Ti", "3a", 0, 0, 0.5067], ["Sn", "3a", 0, 0, 0.3719], ["Sn", "3a", 0, 0, 0.8292], ["V", "3a", 0, 0, 0.6951], ["P", "9b", -0.0008, 0.7163, 0.1024], ["P", "9b", 0.0455, 0.3781, 0.2693], ["O", "9b", -0.0067, 0.1797, 0.2554], ["O", "9b", 0.0472, 0.8386, 0.0502], ["O", "9b", 0.0592, 0.8559, 0.7602], ["O", "9b", 0.0452, 0.2197, 0.5478], ["O", "9b", 0.1487, 0.6784, 0.8246], ["O", "9b", 0.1864, 0.4444, 0.3178], ["O", "9b", 0.1748, 0.4617, 0.6212], ["O", "9b", 0.1504, 0.6629, 0.1082]], "relaxed_in": "r²SCAN+U (U = 1.4 eV on Ti and 1 eV on V)", "starting_structure": "a calculated one from the Materials Project"}, "ground_state": {"method": "r²SCAN+U", "program": "our DFT code", "energy_above_hull_meV_per_atom": 6, "magnetic_order": "ferromagnetic", "kind_of_order_is_decided_in_this_method": false}, "notes_on_the_results": {"notes": ["The remaining notes are on the crystal's structure and ground state.", "The magnetic order is undecided, since the lowest states are too close to rank with confidence.", "The magnetic order is in doubt, since the runs that ranked the orders may have filled the orbitals differently.", "The electrons with a U may settle in several states, and this is the lowest that a search found in this cell."]}, "run_times": {"this_property": ["Our DFT code, r²SCAN+U single point with density of states (36 atoms, 5×5×5 k-mesh, 8×8×8 k-mesh for the density of states, spin-polarised): 5.3 min on 16 vCPUs (AMD EPYC)."]}}